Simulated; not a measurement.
{"material": "amorphous SiO₂/largely crystalline HfO₂ with an oxide layer of 50% Dy and 50% Gd", "family": "dipole layers between amorphous silica and largely crystalline hafnia", "design": {"dopant": "Dy", "codopant": "Gd", "share": 50}, "added_cations_1e14_per_cm2": {"Dy": 3.63, "Gd": 3.63}, "method": "Learned potentials made this structure. NEP89 quenched the two films, and PET-MAD relaxed them, and then, with every mass set to 25 u, melted the middle of the stack at 5000 K, held it at 3200 K for 4.5 ps, cooled it to 1400 K in 9 ps and then to 100 K, and relaxed it. r²SCAN in VASP at 420 eV (PAW, Γ point, dipole correction) then relaxed it for up to 12 steps, towards 0.12 eV/Å. Atoms tagged 0 stayed where the potentials put them, and those tagged 2 moved as one body. A threshold shift is the vacuum step of a blank, which is the same stack with a layer of HfO₂, less this stack's. The learned potential is poor for open 4f shells, so it melted Y in place of Dy, and only the DFT relaxation tells the two apart. There Dy is trivalent, with its 4f electrons held in the core, so their levels are left out of the gap. The learned potential is poor for open 4f shells, so it melted Y in place of Gd, and only the DFT relaxation tells the two apart. There Gd is trivalent, with its 4f electrons held in the core, so their levels are left out of the gap. Our DFT code has no PAW file of Eu, Gd or Yb with 4f in the core, so VASP calculated these cells. The undoped ones are our DFT code's.", "check_against_measurements": "This method missed its check: for six elements, differences between mean shifts were 0.32 V off, where 0.25 was allowed and predicting no change gives 0.44. That supports a large change's direction, and not its size. The other quantities are unchecked. Measured with Dy alone, in other stacks: about −0.25 V from a 1 nm cap, of which an unknown share reached the interface (Van Elshocht et al., Journal of Vacuum Science and Technology B 27, 209, 2009). Measured with Gd alone, in other stacks: about −0.35 V from a cap of unknown dose, though +0.11 V without the gate's silicon overlayer (Caraveo-Frescas et al., Applied Physics Letters, 2012).", "limits": "There is no silicon channel, gate metal or fixed charge, and the layer was put at the interface by hand. The potentials have no explicit long-range electrostatics. PET-MAD's energies favour large dipoles more than r²SCAN's do, so it probably exaggerates differences between layers. The slab's free faces can set its gap. The melt's height is fixed by an assumed volume for each oxide, which the added thickness mostly repeats.", "note": "This is one small glass. Its step scatters from glass to glass by 0.6 to 1.2 V, depending on the layer, so only the mean of many is a prediction. A state's shares are of its weight inside VASP's PAW spheres, and another division would give other shares.", "caution": "Some of these results are doubtful; see the notes after them.", "zero_of_the_shifts": "The blank only adds HfO₂ to HfO₂, which should shift nothing, yet its vacuum step lies 0.26 ± 0.05 V from that of the stack with no layer, for an unknown cause. So the zero of these shifts is unsure by about that much, and those from the blank were mostly more negative than the measured ones.", "threshold_shift_of_all_cells_V": {"mean": -0.397, "standard_error": 0.07, "cells": 128, "mean_from_the_stack_with_no_layer": -0.133}, "r2SCAN": {"vacuum_step_hafnia_less_silica_eV": -0.336, "slab_gap_eV": 4.304, "highest_filled_state_shares": {"O": 0.94, "Si": 0.0, "Hf": 0.06, "Dy": 0.0, "Gd": 0.0}, "lowest_empty_state_shares": {"O": 0.29, "Si": 0.09, "Hf": 0.17, "Dy": 0.2, "Gd": 0.25}, "threshold_shift_V": -1.03, "largest_force_left_eV_per_angstrom": 0.084, "dopants": {"Dy": {"effective_coordination_number": 5.42, "oxygen_bond_angstrom": 2.239, "share_of_its_oxygens_on_Si": 0.39, "share_of_its_oxygens_on_Hf": 0.61}, "Gd": {"effective_coordination_number": 5.24, "oxygen_bond_angstrom": 2.293, "share_of_its_oxygens_on_Si": 0.57, "share_of_its_oxygens_on_Hf": 0.57}}, "Si_O_Si_bridges": 39, "oxygens_on_one_Si": 18, "O_O_bonds": 0}, "structure_from_the_learned_potentials": {"cell_angstrom": [10.5, 10.5, 29.0], "elements": "O O O O O Si Si O Si Si Si Si O O O O O O Si O O O Si O Si Si O Si Si O O O O O O Si O O O O Si O O O O Si Si Si O O O Si Si Si O O O O O O O Si O O O Si O O Si Si O O Hf O O O Hf Hf O O O O Hf O O Hf O O Hf O Hf O O O Hf O O O O O Hf Hf O O O O O O O Hf O O O O O O O Hf Hf Hf Hf O O O O O Hf O O Hf Hf O O Hf Hf O O Hf Hf O Hf Hf O O Dy O O O O Dy O O O Gd O Gd O Dy Gd O O Dy Gd O", "tags": "00011101110100101100001110110011101000110001010010101100001001111000111112211211212111211122221112222112222221121112112221112222221211211211122111111111111111111111", "positions_angstrom": [[0.65, 7.372, 8.499], [7.923, 1.244, 8.728], [8.606, 9.774, 5.715], [6.271, 3.856, 12.413], [0.148, 9.272, 10.463], [7.342, 7.074, 9.861], [7.054, 9.508, 6.157], [6.297, 8.262, 10.128], [8.161, 2.86, 9.114], [5.449, 9.463, 10.845], [3.577, 5.791, 7.09], [0.844, 7.862, 15.475], [9.646, 9.429, 8.022], [1.666, 3.479, 5.163], [2.322, 6.721, 12.761], [0.365, 2.667, 7.261], [3.412, 1.506, 13.714], [2.186, 4.78, 11.101], [6.63, 6.561, 6.893], [2.725, 1.775, 6.784], [2.504, 6.864, 6.49], [7.392, 6.573, 8.337], [2.243, 0.56, 13.119], [1.914, 0.986, 11.577], [9.923, 4.113, 14.293], [6.426, 0.661, 8.465], [5.634, 0.391, 9.833], [9.9, 1.14, 13.82], [10.016, 9.482, 6.454], [9.395, 3.806, 5.39], [9.493, 2.813, 9.982], [7.171, 5.843, 10.872], [2.397, 9.441, 13.278], [0.58, 0.2, 6.271], [6.63, 8.036, 15.905], [1.262, 1.297, 7.274], [8.175, 3.65, 7.703], [7.003, 2.709, 5.464], [4.764, 4.982, 10.422], [3.303, 2.974, 9.559], [0.353, 3.848, 6.114], [1.536, 0.612, 8.703], [5.041, 6.431, 7.181], [4.996, 2.902, 15.047], [3.737, 4.37, 6.344], [2.998, 7.939, 13.607], [5.783, 1.675, 5.773], [3.136, 2.977, 5.779], [9.34, 0.617, 15.218], [4.432, 2.27, 5.046], [0.993, 1.07, 14.018], [7.929, 3.869, 6.116], [3.282, 4.534, 9.877], [2.049, 5.105, 12.685], [6.676, 9.743, 7.73], [6.801, 7.912, 5.988], [5.627, 1.62, 7.407], [6.175, 0.134, 5.331], [6.103, 9.827, 12.24], [0.434, 5.36, 6.731], [0.163, 8.031, 6.038], [10.127, 8.408, 9.216], [8.878, 7.678, 10.092], [0.544, 4.803, 13.323], [3.872, 9.421, 10.73], [0.928, 6.899, 6.944], [2.892, 5.455, 8.521], [7.207, 5.324, 6.006], [6.226, 4.482, 10.956], [3.45, 2.943, 14.57], [9.374, 2.687, 13.568], [10.405, 8.08, 14.181], [3.458, 3.709, 17.791], [1.574, 0.244, 21.941], [10.318, 8.35, 23.951], [8.916, 1.288, 18.05], [1.826, 5.659, 19.811], [3.321, 1.661, 22.425], [8.987, 3.79, 18.717], [6.895, 6.727, 20.379], [6.823, 0.291, 23.896], [1.083, 9.132, 16.489], [10.319, 6.909, 22.428], [6.991, 1.423, 20.12], [3.365, 4.347, 19.732], [8.285, 5.498, 19.747], [5.07, 8.024, 22.138], [7.892, 9.083, 19.552], [5.46, 1.055, 16.208], [7.754, 8.156, 13.56], [5.071, 9.497, 23.526], [8.582, 5.496, 21.942], [3.32, 0.292, 23.898], [8.567, 8.022, 22.14], [10.107, 0.004, 16.925], [3.236, 6.906, 20.383], [3.054, 4.177, 13.569], [6.817, 8.35, 23.954], [5.07, 2.775, 22.134], [6.822, 5.54, 23.897], [5.071, 4.247, 23.525], [1.618, 0.458, 19.683], [8.969, 8.881, 16.97], [10.323, 5.541, 23.901], [3.321, 5.542, 23.899], [3.321, 8.352, 23.952], [8.582, 0.244, 21.942], [1.573, 5.494, 21.942], [10.323, 0.29, 23.899], [10.487, 3.069, 17.628], [10.237, 6.453, 20.045], [8.571, 2.773, 22.139], [5.178, 8.018, 18.493], [6.62, 4.363, 19.236], [6.36, 0.026, 17.751], [1.57, 8.022, 22.141], [7.116, 2.604, 16.436], [6.054, 9.165, 14.195], [3.319, 6.912, 22.427], [6.818, 6.911, 22.428], [1.571, 9.497, 23.527], [3.045, 9.856, 18.781], [4.943, 2.215, 18.034], [4.502, 9.854, 15.812], [5.075, 0.248, 21.941], [10.323, 3.1, 23.949], [8.571, 9.496, 23.527], [6.819, 3.101, 23.95], [1.574, 2.772, 22.138], [1.573, 4.246, 23.526], [8.734, 0.277, 19.878], [3.323, 3.1, 23.951], [8.353, 6.678, 18.07], [7.148, 2.653, 18.373], [6.82, 1.663, 22.426], [1.657, 7.109, 18.343], [1.04, 1.323, 17.827], [8.574, 4.246, 23.526], [6.966, 8.54, 17.869], [10.39, 1.44, 20.355], [10.239, 7.666, 18.284], [10.322, 1.659, 22.425], [5.072, 5.497, 21.94], [3.217, 1.475, 20.302], [3.352, 0.892, 9.876], [10.494, 9.604, 19.046], [2.419, 7.546, 15.139], [1.375, 4.238, 18.275], [6.561, 0.638, 14.605], [5.017, 5.928, 19.568], [9.522, 0.328, 12.463], [4.573, 7.928, 13.631], [8.541, 4.946, 14.434], [0.01, 1.008, 10.438], [6.84, 3.398, 9.888], [3.389, 8.318, 17.276], [4.212, 5.409, 17.463], [4.918, 0.295, 19.594], [8.458, 7.034, 15.312], [2.674, 2.988, 15.986], [10.377, 3.631, 15.762], [9.411, 8.638, 12.342], [7.018, 2.985, 14.197], [0.004, 6.772, 16.333]]}, "structure_after_r2SCAN": {"cell_angstrom": [10.5, 10.5, 29.0], "elements": "O O O O O Si Si O Si Si Si Si O O O O O O Si O O O Si O Si Si O Si Si O O O O O O Si O O O O Si O O O O Si Si Si O O O Si Si Si O O O O O O O Si O O O Si O O Si Si O O Hf O O O Hf Hf O O O O Hf O O Hf O O Hf O Hf O O O Hf O O O O O Hf Hf O O O O O O O Hf O O O O O O O Hf Hf Hf Hf O O O O O Hf O O Hf Hf O O Hf Hf O O Hf Hf O Hf Hf O O Dy O O O O Dy O O O Gd O Gd O Dy Gd O O Dy Gd O", "tags": "00011101110100101100001110110011101000110001010010101100001001111000111112211211212111211122221112222112222221121112112221112222221211211211122111111111111111111111", "positions_angstrom": [[0.65, 7.372, 8.499], [7.923, 1.244, 8.728], [8.606, 9.774, 5.715], [6.226, 3.915, 12.356], [0.16, 9.347, 10.437], [7.372, 7.102, 9.859], [7.054, 9.508, 6.157], [6.34, 8.295, 10.163], [8.13, 2.874, 9.114], [5.479, 9.499, 10.865], [3.577, 5.791, 7.09], [0.979, 8.13, 15.371], [9.646, 9.429, 8.022], [1.666, 3.479, 5.163], [2.519, 6.942, 12.638], [0.365, 2.667, 7.261], [3.464, 1.774, 13.668], [2.212, 4.917, 11.069], [6.63, 6.561, 6.893], [2.725, 1.775, 6.784], [2.504, 6.864, 6.49], [7.392, 6.573, 8.337], [2.36, 0.734, 13.125], [1.985, 1.102, 11.575], [10.087, 4.335, 14.19], [6.426, 0.661, 8.465], [5.627, 0.401, 9.818], [10.01, 1.344, 13.758], [10.016, 9.482, 6.454], [9.395, 3.806, 5.39], [9.453, 2.9, 9.987], [7.194, 5.855, 10.841], [2.619, 9.643, 13.27], [0.58, 0.2, 6.271], [6.743, 8.32, 15.921], [1.262, 1.297, 7.274], [8.175, 3.65, 7.703], [7.003, 2.709, 5.464], [4.774, 5.043, 10.349], [3.273, 2.998, 9.594], [0.353, 3.848, 6.114], [1.536, 0.612, 8.703], [5.041, 6.431, 7.181], [5.156, 3.117, 14.931], [3.737, 4.37, 6.344], [3.169, 8.12, 13.554], [5.783, 1.675, 5.773], [3.136, 2.977, 5.779], [9.346, 0.981, 15.152], [4.432, 2.27, 5.046], [1.078, 1.125, 14.039], [7.929, 3.869, 6.116], [3.285, 4.571, 9.872], [2.188, 5.343, 12.63], [6.676, 9.743, 7.73], [6.801, 7.912, 5.988], [5.627, 1.62, 7.407], [6.175, 0.134, 5.331], [6.157, 9.967, 12.219], [0.434, 5.36, 6.731], [0.163, 8.031, 6.038], [10.148, 8.432, 9.223], [8.904, 7.704, 10.082], [0.695, 5.1, 13.284], [3.901, 9.431, 10.754], [0.928, 6.899, 6.944], [2.892, 5.455, 8.521], [7.207, 5.324, 6.006], [6.214, 4.525, 10.903], [3.602, 3.21, 14.502], [9.644, 2.913, 13.391], [10.546, 8.281, 14.064], [3.67, 4.106, 17.704], [1.793, 0.715, 21.75], [10.538, 8.82, 23.76], [9.133, 1.713, 17.895], [2.029, 6.069, 19.65], [3.541, 2.131, 22.233], [9.18, 4.224, 18.527], [7.13, 7.168, 20.194], [7.042, 0.762, 23.704], [1.21, 9.461, 16.301], [10.539, 7.38, 22.236], [7.222, 1.86, 19.956], [3.587, 4.76, 19.607], [8.494, 5.895, 19.604], [5.289, 8.494, 21.946], [8.184, 9.496, 19.436], [5.627, 1.362, 16.128], [7.833, 8.357, 13.58], [5.29, 9.968, 23.334], [8.801, 5.966, 21.75], [3.54, 0.762, 23.706], [8.787, 8.492, 21.948], [10.302, 0.373, 16.773], [3.43, 7.329, 20.199], [3.21, 4.439, 13.505], [7.036, 8.82, 23.762], [5.29, 3.246, 21.942], [7.041, 6.011, 23.705], [5.29, 4.717, 23.333], [1.839, 0.86, 19.512], [9.141, 9.276, 16.871], [10.543, 6.011, 23.71], [3.54, 6.012, 23.708], [3.541, 8.822, 23.76], [8.801, 0.714, 21.75], [1.792, 5.964, 21.75], [10.542, 0.76, 23.708], [10.702, 3.411, 17.547], [10.438, 6.874, 19.9], [8.79, 3.243, 21.948], [5.389, 8.459, 18.48], [6.833, 4.775, 19.107], [6.563, 0.378, 17.647], [1.789, 8.493, 21.949], [7.264, 2.939, 16.315], [6.162, 9.394, 14.208], [3.538, 7.382, 22.235], [7.038, 7.382, 22.236], [1.79, 9.967, 23.335], [3.241, 10.244, 18.639], [5.145, 2.589, 17.92], [4.664, 10.16, 15.719], [5.295, 0.719, 21.749], [10.542, 3.57, 23.757], [8.79, 9.966, 23.335], [7.038, 3.572, 23.759], [1.793, 3.243, 21.946], [1.792, 4.716, 23.335], [8.965, 0.719, 19.712], [3.542, 3.571, 23.759], [8.538, 7.07, 17.932], [7.353, 3.072, 18.237], [7.039, 2.133, 22.234], [1.821, 7.502, 18.201], [1.25, 1.672, 17.663], [8.794, 4.716, 23.334], [7.181, 8.911, 17.83], [10.615, 1.904, 20.158], [10.418, 8.084, 18.173], [10.542, 2.13, 22.233], [5.291, 5.967, 21.748], [3.418, 1.905, 20.112], [3.365, 0.903, 9.864], [10.71, 10.03, 18.886], [2.536, 7.734, 15.059], [1.592, 4.598, 18.168], [6.702, 0.869, 14.533], [5.235, 6.34, 19.445], [9.581, 0.478, 12.447], [4.741, 8.085, 13.666], [8.686, 5.134, 14.322], [0.046, 1.125, 10.443], [6.79, 3.406, 9.847], [3.618, 8.596, 17.184], [4.402, 5.821, 17.34], [5.11, 0.674, 19.45], [8.55, 7.2, 15.338], [2.87, 3.317, 15.936], [10.544, 3.85, 15.656], [9.446, 8.78, 12.326], [7.213, 3.146, 14.08], [0.136, 7.088, 16.283]]}, "notes_on_the_results": {"known_limit": "Where our DFT code holds a lanthanide's 4f shell in the core, it uses pslibrary's PAW files with an added f projector. That projector was set by agreement with VASP, so a repeat in VASP isn't wholly independent. "}, "run_times": ["melt and quench of 2 cells with the learned potential PET-MAD, 64 runs (164 atoms): 2,118 to 5,476 s each on 4 vCPUs (AMD EPYC, Intel Xeon).", "r²SCAN relaxation in VASP, 128 runs (164 atoms): 1,031 to 5,583 s each on 16 vCPUs (AMD EPYC, Intel Xeon).", "HSE06 single point in VASP, 4 runs (164 atoms): 1,487 to 2,239 s each on 16 vCPUs (AMD EPYC)."]}